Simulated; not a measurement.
{"formula": "ScGaTeO6", "space_group": "P-31c", "property": "electronic permittivity and Born charges", "method": {"name": "HSE06 perturbation theory, with the ions held, on the structure from r²SCAN", "program": "dft", "known_error": "In our tests of HSE06 on 19 crystals without moments, the electronic permittivity was typically 2% from the measured one, and at worst 35% too low."}, "notes": ["The indices and the reflectance, at normal incidence, hold well below the gap and above the vibrations, and the polarisability is by Clausius and Mossotti's relation. A single permittivity is a mean over directions, and the single index and the reflectance follow from the mean electronic permittivity. The principal indices are listed lowest first, and the birefringence is their spread.", "Tensors have x along a and y in the plane of a and b, and a Born tensor is that of the atom at its site's listed position, with a row for each direction of the field.", "The structure's stability wasn't tested in HSE06.", "The values leave out spin–orbit coupling.", "The remaining notes are on the crystal's structure and ground state.", "The gap in r²SCAN is typically 20 to 30% too narrow, by our tests."], "values": {"electronic_permittivity": 3.78, "refractive_index": 1.94, "principal_refractive_indices": [1.891, 1.969, 1.969], "birefringence": 0.078, "reflectance_below_the_gap": 0.103, "electronic_polarisability_Å3_per_formula_unit": 11.5, "electronic_permittivity_tensor": [[3.88, 0, 0], [0, 3.88, 0], [0, 0, 3.58]], "born_charges_e": [{"site": "Sc", "mean": 4.25, "tensor": [[4.05, -0.38, 0], [0.38, 4.05, 0], [0, 0, 4.64]]}, {"site": "Ga", "mean": 3.23, "tensor": [[3.61, 0, 0], [0, 3.61, 0], [0, 0, 2.47]]}, {"site": "Te", "mean": 5.21, "tensor": [[5.52, 0, 0], [0, 5.52, 0], [0, 0, 4.61]]}, {"site": "O", "mean": -2.11, "tensor": [[-2.05, -0.08, 0.25], [-0.07, -2.34, -0.71], [0.3, -0.81, -1.95]]}]}, "structure": {"cell": {"a": 5.038, "c": 9.15}, "sites": [["Sc", "2b", 0, 0, 0], ["Ga", "2c", "1/3", "2/3", 0.25], ["Te", "2d", "2/3", "1/3", 0.25], ["O", "12i", 0.0082, 0.3543, 0.6342]], "relaxed_in": "r²SCAN", "starting_structure": "a calculated one from the Alexandria database"}, "ground_state": {"method": "r²SCAN", "program": "dft", "energy_above_hull_meV_per_atom": 23, "magnetic_order": "none"}, "run_times": {"this_property": ["HSE06 single point (18 atoms, 18 k-points): 10 s on 16 vCPUs (AMD EPYC).", "HSE06 DFPT permittivity and Born charges with their ground state (18 atoms, 18 k-points, further k-points of its own for the field's response): 50 s on 16 vCPUs (AMD EPYC).", "Together these used 16 vCPU-minutes."]}}